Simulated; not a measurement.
{"conductor": "Al3Ir (space group P6_3/mmc)", "space_group": "P6_3/mmc (194)", "shape": "a free-standing (0001) film with both faces ending in Al that, as cut, lies 1.32 Å above the next layer, of Al and Ir", "atoms_in_the_bare_cut's_repeat": "Al9Ir3", "nominal_thickness_nm_at_r²SCAN's_lattice": 1.16, "series": ["The (0001) films of Al3Ir (space group P6_3/mmc) with both faces ending in Al that, as cut, lies 1.32 Å above the next layer, of Al and Ir", "Conductors' bare films of about 1.15 nm in thickness"], "about": "The ballistic conductance counts the channels that are open along the current, with the atoms at rest. It's the most that this perfect periodic structure could pass, with ideal contacts, and isn't a resistivity: a real line conducts far less once it's longer than a mean free path, and roughness can scatter its surface's states most.", "method": "Plane-wave PAW DFT in VASP, in r²SCAN, PBEsol and RPBE, at 450 eV, with the datasets Al and Ir, about 15 Å of vacuum and no dipole correction. The structure is r²SCAN's, and in PBEsol and RPBE it's scaled evenly to that method's own bulk volume, without being relaxed again. The self-consistent run, which gives the work function, has a Gaussian smearing of 0.06 eV, and k-points that span 60 Å or more. In its fixed potential we took the bands and their slopes at 508 k-points in r²SCAN, on a mesh that is 3 times as fine near the Fermi level. Our own script then continued each level linearly across its cell of that mesh, found the chemical potential at 300 K, and averaged the number of open channels over the electrons' energies. The bulk's values are calculated likewise, along the same direction. The nominal thickness is that of a layer that holds the conductor's atoms at the bulk's mean volume for an atom. The excess energy is at 0 K, over as much of the bulk crystal as its atoms make. 1 fΩ m² is 10⁻¹⁵ Ω m², and one quantum is 77.5 µS.", "structure_found_by": "It's a flat cut through the crystal. It keeps r²SCAN's bulk lattice along its plane, in the shortest repeat. PBEsol relaxed all its atoms, both as cut and from a shaken start with no symmetry. The shaken one ended no lower, to within 5 meV, so r²SCAN then relaxed the other. Longer repeats and other packings weren't searched, so it needn't be the lowest form, and a real film might reconstruct or break up. r²SCAN's relaxation has 0.1 eV of smearing, and k-points that span 40 Å or more. With those it also tried a start with parallel moments and one with mixed signs. The cell is 0.122 eV lower with moments, so it was relaxed again with them, and the other methods start from those. Each method's final run also started from larger moments, whose state is taken, with no further relaxation, if it's over 3 meV lower. Another magnetic order may be lower still.", "tests": "Our sums gave free electrons' exact conductance within 1% in one, two and three dimensions, but they can miscount at a node or a small gap, usually upwards, unless the mesh there is very fine. Several metals' bulk conductances are within about 1% of those that a second code, our DFT code, gave by another method, and CoSi's and CuAl2's within 3%. A finer mesh moved most tested bulks' by at most about 1%. In seven films, of Cu, Ru, Mo, NiAl, MoP, CoSi and NbAs, a cutoff of 600 eV, 5 Å more vacuum, denser k-points or a finer mesh for the bands moved r²SCAN's conductance by at most 1.1%, its excess energy by 0.4% and its work function by 0.03 eV (0.7%). ", "lab_check": "The conductance hasn't been checked against measurements. The work functions missed our check, on 24 clean faces of ten elements, in films of 1.5 nm or more, against Derry, Kern and Worth's recommended values (as arXiv:1902.07811 quotes them). On average r²SCAN's were 0.28 eV (5.9%) off, PBEsol's 0.20 eV (4.2%) and RPBE's 0.41 eV (8.7%), mostly too low, where our mark was 5%. Their changes between faces were 38 to 43% off, against a mark of 35%, though about 89% had the right sign.", "doubts": ["Some of these results are doubtful; see the notes after them."], "results": {"r²SCAN": {"ballistic_conductance_along": {"[11-20]": {"in_quanta_of_2e2_over_h_per_nm_of_width": 5.83, "per_area_of_the_cross_section_per_fOhm_m2": 0.389, "the_bulk's_per_fOhm_m2": 0.235, "over_the_bulk's": 1.66, "quanta_with_the_chemical_potential_shifted_by_eV": {"-0.2": 6.98, "-0.1": 6.43, "+0.1": 5.48, "+0.2": 5.12}, "percent_in_the_up_spin": 67, "conductivity_over_the_bulk's_if_all_states_had_one_lifetime": 2.06}, "[1-100]": {"in_quanta_of_2e2_over_h_per_nm_of_width": 5.89, "per_area_of_the_cross_section_per_fOhm_m2": 0.393, "the_bulk's_per_fOhm_m2": 0.234, "over_the_bulk's": 1.68, "quanta_with_the_chemical_potential_shifted_by_eV": {"-0.2": 6.99, "-0.1": 6.49, "+0.1": 5.53, "+0.2": 5.17}, "percent_in_the_up_spin": 69, "conductivity_over_the_bulk's_if_all_states_had_one_lifetime": 2.06}}, "density_of_states_at_the_chemical_potential_per_eV_and_atom_of_the_conductor": 0.201, "the_bulk's_density_of_states": 0.224, "work_function_eV": 3.85, "excess_energy_eV_per_atom": 0.241, "excess_energy_per_nominal_surface_J_m2": 1.47, "moments_in_the_atoms'_spheres_muB": {"least": 0.0, "most": 0.11, "sum": 0.46}}, "PBEsol": {"lengths_scaled_by": 0.9998, "ballistic_conductance_along": {"[11-20]": {"in_quanta_of_2e2_over_h_per_nm_of_width": 5.87, "per_area_of_the_cross_section_per_fOhm_m2": 0.392, "the_bulk's_per_fOhm_m2": 0.268, "over_the_bulk's": 1.46, "quanta_with_the_chemical_potential_shifted_by_eV": {"-0.2": 6.93, "-0.1": 6.56, "+0.1": 5.46, "+0.2": 5.59}, "percent_in_the_up_spin": 67, "conductivity_over_the_bulk's_if_all_states_had_one_lifetime": 1.68}, "[1-100]": {"in_quanta_of_2e2_over_h_per_nm_of_width": 5.95, "per_area_of_the_cross_section_per_fOhm_m2": 0.397, "the_bulk's_per_fOhm_m2": 0.264, "over_the_bulk's": 1.5, "quanta_with_the_chemical_potential_shifted_by_eV": {"-0.2": 6.89, "-0.1": 6.62, "+0.1": 5.53, "+0.2": 5.63}, "percent_in_the_up_spin": 68, "conductivity_over_the_bulk's_if_all_states_had_one_lifetime": 1.68}}, "density_of_states_at_the_chemical_potential_per_eV_and_atom_of_the_conductor": 0.232, "the_bulk's_density_of_states": 0.249, "work_function_eV": 3.74, "excess_energy_eV_per_atom": 0.259, "excess_energy_per_nominal_surface_J_m2": 1.58, "moments_in_the_atoms'_spheres_muB": {"least": 0.0, "most": 0.11, "sum": 0.41}}, "RPBE": {"lengths_scaled_by": 1.0118, "ballistic_conductance_along": {"[11-20]": {"in_quanta_of_2e2_over_h_per_nm_of_width": 5.92, "per_area_of_the_cross_section_per_fOhm_m2": 0.391, "the_bulk's_per_fOhm_m2": 0.259, "over_the_bulk's": 1.51, "quanta_with_the_chemical_potential_shifted_by_eV": {"-0.2": 7.07, "-0.1": 6.61, "+0.1": 5.41, "+0.2": 5.12}, "percent_in_the_up_spin": 67, "conductivity_over_the_bulk's_if_all_states_had_one_lifetime": 1.75}, "[1-100]": {"in_quanta_of_2e2_over_h_per_nm_of_width": 5.99, "per_area_of_the_cross_section_per_fOhm_m2": 0.395, "the_bulk's_per_fOhm_m2": 0.255, "over_the_bulk's": 1.55, "quanta_with_the_chemical_potential_shifted_by_eV": {"-0.2": 7.03, "-0.1": 6.66, "+0.1": 5.48, "+0.2": 5.17}, "percent_in_the_up_spin": 68, "conductivity_over_the_bulk's_if_all_states_had_one_lifetime": 1.75}}, "density_of_states_at_the_chemical_potential_per_eV_and_atom_of_the_conductor": 0.237, "the_bulk's_density_of_states": 0.251, "work_function_eV": 3.71, "excess_energy_eV_per_atom": 0.213, "excess_energy_per_nominal_surface_J_m2": 1.27, "moments_in_the_atoms'_spheres_muB": {"least": 0.0, "most": 0.12, "sum": 0.45}}, "PBEsol+SOC": {"no_result": "It's magnetic in PBEsol, and we added spin–orbit coupling only where there are no moments."}}, "agreement_on_the_conductance_per_area": {"[11-20]": {"range_across_methods_as_percent_of_their_mean": 1, "it_is": "above the bulk's in every method"}, "[1-100]": {"range_across_methods_as_percent_of_their_mean": 1, "it_is": "above the bulk's in every method"}}, "inside_the_film": {"about": "In r²SCAN. The shares of the conductance along [11-20] weigh each state by its projections on the atoms' spheres, which favour d orbitals.", "layers": 9, "spacings_of_the_top_layers_in_the_bulk_and_here_A": [[1.316, 1.172], [1.316, 1.386], [1.237, 1.224]], "percent_of_the_conductance_by_layer_from_the_top": [["Al", 7.6], ["AlIr", 30.6], ["Al", 2.4], ["Al", 1.5], ["AlIr", 16.0], ["Al", 1.5], ["Al", 2.4], ["AlIr", 30.6], ["Al", 7.6]]}, "structure_in_r²SCAN": {"repeat_A": [[4.2693, 0.0, 0.0], [2.1347, 3.6973, 0.0]], "currents'_directions": {"[11-20]": [1.0, 0.0, 0.0], "[1-100]": [0.0, -1.0, 0.0]}, "atoms_A": [["Al", 2.135, -1.232, 7.594], ["Ir", 6.404, 1.232, 8.879], ["Al", 4.269, 0.0, 8.652], ["Al", 2.135, -1.232, 10.152], ["Al", 6.404, 1.232, 11.375], ["Ir", 2.135, -1.232, 12.7], ["Al", 4.269, 0.0, 12.7], ["Al", 6.404, 1.232, 14.025], ["Al", 2.135, -1.232, 15.248], ["Ir", 6.404, 1.232, 16.521], ["Al", 4.269, 0.0, 16.748], ["Al", 2.135, -1.232, 17.806]], "their_moments_muB": [0.11, 0.1, 0.0, 0.01, 0.0, 0.0, 0.0, 0.0, 0.01, 0.1, 0.0, 0.11]}, "notes_on_the_results": {"doubts": ["It has moments in r²SCAN, unlike the bulk in these runs. r²SCAN tends to overestimate a metal's moments, so they may be too large or spurious."]}, "run_times": ["r²SCAN relaxation of a bulk crystal, in VASP, 2 runs (8 atoms): 83 to 162 s each on 16 vCPUs (AMD EPYC, Intel Xeon).", "r²SCAN bands of a bulk crystal, in VASP (8 atoms): 291 s on 32 vCPUs (AMD EPYC).", "PBEsol relaxation of a bulk crystal, in VASP, 2 runs (8 atoms): 23 to 60 s each on 16 vCPUs (AMD EPYC, Intel Xeon).", "PBEsol bands of a bulk crystal, in VASP (8 atoms): 120 s on 32 vCPUs (Intel Xeon).", "RPBE relaxation of a bulk crystal, in VASP, 2 runs (8 atoms): 17 to 88 s each on 16 vCPUs (AMD EPYC).", "RPBE bands of a bulk crystal, in VASP (8 atoms): 118 s on 32 vCPUs (AMD EPYC).", "PBEsol bands with spin–orbit coupling of a bulk crystal, in VASP (8 atoms): 582 s on 32 vCPUs (Intel Xeon).", "PBEsol relaxation of a film, in VASP, 2 runs (12 atoms): 103 to 220 s each on 16 vCPUs (AMD EPYC, Intel Xeon).", "r²SCAN relaxation of a film, in VASP, 2 runs (12 atoms): 210 to 744 s each on 16 vCPUs (AMD EPYC, Intel Xeon).", "r²SCAN single point of a film, in VASP, 3 runs (12 atoms): 209 to 468 s each on 16 vCPUs (AMD EPYC, Intel Xeon).", "r²SCAN bands of a film, in VASP (12 atoms): 5,814 s on 16 vCPUs (Intel Xeon).", "r²SCAN single point of a bulk crystal, in VASP (8 atoms): 110 s on 16 vCPUs (Intel Xeon).", "PBEsol bands of a film, in VASP (12 atoms): 1,997 s on 16 vCPUs (Intel Xeon).", "PBEsol single point of a film, in VASP (12 atoms): 162 s on 16 vCPUs (AMD EPYC).", "PBEsol single point of a bulk crystal, in VASP (8 atoms): 40 s on 16 vCPUs (Intel Xeon).", "RPBE bands of a film, in VASP (12 atoms): 1,903 s on 16 vCPUs (Intel Xeon).", "RPBE single point of a film, in VASP (12 atoms): 169 s on 16 vCPUs (Intel Xeon).", "RPBE single point of a bulk crystal, in VASP (8 atoms): 42 s on 16 vCPUs (AMD EPYC)."]}